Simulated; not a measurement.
{"formula": "K2Tc3Se6", "space_group": "C2/c", "property": "spin–orbit splittings at the band edges", "method": {"name": "r²SCAN with spin–orbit coupling", "program": "dft", "known_error": "In our tests on 11 semiconductors with no atom heavier than tellurium, r²SCAN's split-off energies were typically 5% under the measured ones (in Carrier and Wei, arXiv:cond-mat/0403409), while its gaps are usually too narrow, and its spin splittings have had only one test against measurement (Sakano et al., arXiv:1205.3005)."}, "notes": ["The bands, and so the gap, were made self-consistent with spin–orbit coupling, with no atom moved.", "The crystal has an inversion, which with time reversal keeps every level twofold, so no band's spins are split.", "Coordinates of k are in the reciprocal axes of the conventional cell.", "The remaining notes are on the crystal's structure and ground state.", "The gap in r²SCAN is typically 20 to 30% too narrow, by our tests."], "structure": {"cell": {"a": 17.269, "b": 10.133, "c": 12.394, "beta": 91.58}, "sites": [["K", "4e", 0, 0.1065, 0.25], ["K", "4e", 0, 0.7189, 0.25], ["K", "8f", 0.1143, 0.2608, 0.018], ["Tc", "8f", 0.1601, 0.3438, 0.474], ["Tc", "8f", 0.2085, 0.179, 0.6244], ["Tc", "8f", 0.2096, 0.1102, 0.4189], ["Se", "8f", 0.0317, 0.4664, 0.4187], ["Se", "8f", 0.0837, 0.137, 0.5179], ["Se", "8f", 0.1476, 0.0864, 0.8038], ["Se", "8f", 0.163, 0.4083, 0.6683], ["Se", "8f", 0.1653, 0.2761, 0.2798], ["Se", "8f", 0.2433, 0.4589, 0.9318]], "relaxed_in": "r²SCAN", "starting_structure": "a calculated one from the Materials Project"}, "values": {"r²SCAN_gap_without_the_coupling_eV": 1.16, "r²SCAN_gap_with_the_coupling_eV": 1.13, "valence_top_at": "zone-boundary point k = (1, 0, 0)", "conduction_bottom_at": "zone-boundary point k = (1, 0, 0)", "valence_spin_splitting_meV": 0, "valence_spin_splitting_coefficient_α_eV_Å": 0, "conduction_spin_splitting_meV": 0, "conduction_spin_splitting_coefficient_α_eV_Å": 0}, "ground_state": {"method": "r²SCAN", "program": "dft", "energy_above_hull_meV_per_atom": 0, "magnetic_order": "none"}, "notes_on_the_results": {"notes": ["Without the coupling, neither edge is a threefold level that lies clear of the other bands, so no split-off energy is given."]}, "run_times": {"this_property": ["r²SCAN+SOC single point with band energies (44 atoms, 16 k-points, with a search for the band edges over many further k-points): 2.0 min on 16 vCPUs (Intel Xeon)."]}}